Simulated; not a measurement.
{"material": "amorphous SiO₂/largely crystalline HfO₂ with an oxide layer of 50% In and 50% Na", "family": "dipole layers between amorphous silica and largely crystalline hafnia", "design": {"dopant": "Na", "codopant": "In", "share": 50}, "added_cations_1e14_per_cm2": {"In": 3.63, "Na": 3.63}, "method": "Learned potentials made this structure. NEP89 quenched the two films, and PET-MAD relaxed them, and then, with every mass set to 25 u, melted the middle of the stack at 5000 K, held it at 3200 K for 4.5 ps, cooled it to 1400 K in 9 ps and then to 100 K, and relaxed it. r²SCAN at 500 eV (PAW, Γ point, dipole correction) then relaxed it for up to 12 steps, towards 0.12 eV/Å. Atoms tagged 0 stayed where the potentials put them, and those tagged 2 moved as one body. The undoped stacks' and crystalline oxides' values were calculated beforehand in the DFT code, with the same PAW files. A threshold shift is the vacuum step of a blank, which is the same stack with a layer of HfO₂, less this stack's.", "check_against_measurements": "This method missed its check: for six elements, differences between mean shifts were 0.32 V off, where 0.25 was allowed and predicting no change gives 0.44. That supports a large change's direction, and not its size. The other quantities are unchecked. No measured shift was compared for In. No measured shift was compared for Na.", "limits": "There is no silicon channel, gate metal or fixed charge, and the layer was put at the interface by hand. The potentials have no explicit long-range electrostatics. PET-MAD's energies favour large dipoles more than r²SCAN's do, so it probably exaggerates differences between layers. The slab's free faces can set its gap. The melt's height is fixed by an assumed volume for each oxide, which the added thickness mostly repeats.", "note": "This is one small glass. Its step scatters from glass to glass by 0.6 to 1.2 V, depending on the layer, so only the mean of many is a prediction. A state's shares are as the DFT code divides it among the atoms, and another division would give other shares.", "zero_of_the_shifts": "The blank only adds HfO₂ to HfO₂, which should shift nothing, yet its vacuum step lies 0.26 ± 0.05 V from that of the stack with no layer, for an unknown cause. So the zero of these shifts is unsure by about that much, and those from the blank were mostly more negative than the measured ones.", "threshold_shift_of_all_cells_V": {"mean": -0.918, "standard_error": 0.085, "cells": 128, "mean_from_the_stack_with_no_layer": -0.653}, "r2SCAN": {"vacuum_step_hafnia_less_silica_eV": -0.627, "slab_gap_eV": 2.701, "highest_filled_state_shares": {"Si": 0.0, "O": 0.94, "Hf": 0.05, "Na": 0.0, "In": 0.0}, "lowest_empty_state_shares": {"Si": 0.03, "O": 0.55, "Hf": 0.05, "Na": 0.03, "In": 0.34}, "threshold_shift_V": -1.286, "largest_force_left_eV_per_angstrom": 0.078, "dopants": {"In": {"effective_coordination_number": 4.49, "oxygen_bond_angstrom": 2.132, "share_of_its_oxygens_on_Si": 0.42, "share_of_its_oxygens_on_Hf": 0.67}, "Na": {"effective_coordination_number": 4.54, "oxygen_bond_angstrom": 2.399, "share_of_its_oxygens_on_Si": 0.41, "share_of_its_oxygens_on_Hf": 0.71}}, "Si_O_Si_bridges": 43, "oxygens_on_one_Si": 10, "O_O_bonds": 0}, "structure_from_the_learned_potentials": {"cell_angstrom": [10.5, 10.5, 29.0], "elements": "Si Si O O O O Si Si O Si Si Si O O Si O O O O O Si Si Si O Si Si O O Si Si O Si O O O O O Si Si O O O O O O O O O O O Si O Si O O O Si O O O Si O O O O O O O O Si Si O O O O O O O O Hf Hf O Hf Hf O O Hf O O Hf Hf O O O Hf O O O O O O O Hf O O Hf Hf Hf Hf O O Hf Hf O O O Hf Hf O O O O O O Hf O O Hf Hf O O O O Hf O O Hf O O O Hf O Hf O Na Na O In In O In O Na O In O O Na O O", "tags": "0101000101110111110101010110000011101111000110111011010110100001100110101222221122222221122112121212111111122221122122211121221212122111112211111111111111111111", "positions_angstrom": [[0.085, 1.847, 6.514], [0.903, 7.932, 9.389], [5.733, 1.923, 9.176], [1.578, 2.592, 11.395], [9.48, 2.924, 5.883], [9.494, 8.159, 6.454], [8.336, 3.964, 6.509], [3.436, 1.654, 14.273], [6.788, 7.422, 6.224], [3.065, 3.115, 11.646], [6.948, 1.715, 10.202], [5.966, 10.458, 14.992], [6.843, 3.628, 5.935], [4.302, 6.999, 12.424], [4.713, 8.321, 11.477], [3.228, 4.603, 12.275], [6.308, 8.51, 11.814], [3.694, 2.043, 12.69], [8.656, 5.58, 6.405], [7.075, 6.521, 14.732], [0.212, 9.227, 6.805], [0.016, 2.853, 11.845], [4.4, 2.756, 8.781], [10.051, 1.43, 12.458], [8.275, 7.118, 6.886], [8.865, 6.65, 9.794], [0.676, 8.66, 10.86], [4.267, 8.167, 5.442], [3.259, 9.254, 6.193], [3.869, 7.798, 8.561], [1.657, 8.867, 6.081], [5.261, 3.991, 6.196], [8.728, 9.718, 11.849], [8.047, 5.31, 10.1], [10.489, 8.679, 13.384], [4.216, 2.88, 5.571], [3.72, 9.442, 11.923], [7.135, 9.851, 12.138], [6.93, 5.048, 14.133], [3.714, 3.156, 10.169], [1.594, 2.156, 5.965], [10.28, 0.24, 6.318], [2.362, 7.375, 8.989], [4.732, 7.921, 9.896], [1.894, 1.12, 14.567], [8.092, 7.309, 8.506], [8.334, 1.482, 9.407], [4.434, 0.403, 14.583], [7.114, 3.038, 11.116], [3.715, 9.208, 7.763], [7.157, 4.63, 11.245], [9.01, 7.322, 11.27], [5.203, 6.975, 6.122], [7.707, 5.016, 12.708], [8.313, 3.641, 8.09], [6.575, 0.508, 11.175], [9.865, 8.564, 11.878], [0.012, 2.103, 8.115], [10.423, 6.635, 9.277], [4.516, 6.73, 7.561], [3.172, 1.799, 6.242], [5.078, 5.465, 5.496], [3.427, 1.845, 7.853], [10.405, 4.077, 12.858], [9.876, 3.301, 10.387], [3.462, 0.288, 5.685], [4.916, 3.97, 7.808], [5.756, 9.057, 15.798], [6.939, 10.222, 13.697], [9.313, 2.744, 8.984], [4.624, 5.434, 12.383], [0.502, 9.185, 8.423], [10.332, 9.592, 15.896], [4.345, 4.36, 21.745], [1.869, 2.604, 23.502], [4.678, 6.109, 23.556], [9.928, 2.602, 23.557], [1.869, 6.107, 23.503], [9.792, 2.023, 15.559], [9.573, 9.486, 17.83], [3.235, 9.606, 22.029], [7.118, 9.608, 23.501], [5.823, 7.855, 23.131], [0.571, 4.351, 23.132], [4.345, 0.857, 21.746], [1.818, 7.857, 21.544], [0.57, 7.853, 23.131], [7.663, 3.886, 15.026], [0.598, 9.894, 19.032], [0.574, 0.852, 23.132], [8.486, 9.605, 22.029], [0.224, 5.426, 19.108], [5.471, 7.563, 18.366], [9.598, 0.854, 21.744], [7.178, 4.301, 19.234], [7.068, 7.853, 21.544], [5.274, 4.715, 19.201], [1.869, 9.604, 23.502], [2.837, 7.692, 17.856], [7.119, 6.108, 23.504], [0.826, 2.488, 18.608], [2.954, 9.574, 19.896], [9.25, 5.994, 17.85], [8.592, 0.776, 17.764], [6.563, 2.456, 18.182], [3.0, 4.914, 15.596], [1.673, 4.182, 19.385], [3.234, 6.108, 22.03], [5.82, 0.855, 23.132], [4.677, 9.605, 23.556], [7.116, 2.604, 23.501], [4.107, 6.088, 18.355], [1.657, 7.992, 19.318], [9.928, 6.103, 23.554], [1.818, 4.356, 21.546], [0.084, 7.678, 17.9], [8.484, 2.602, 22.03], [8.485, 6.103, 22.029], [4.675, 2.609, 23.558], [5.996, 9.955, 19.279], [3.045, 2.589, 19.946], [5.315, 4.866, 13.768], [9.595, 4.351, 21.746], [8.216, 2.656, 20.034], [3.235, 2.608, 22.029], [7.068, 0.855, 21.545], [2.835, 4.56, 17.648], [5.82, 4.357, 23.133], [7.967, 2.414, 16.621], [7.065, 4.357, 21.546], [8.116, 6.187, 19.804], [1.818, 0.858, 21.544], [9.596, 7.854, 21.742], [6.972, 8.192, 19.478], [8.48, 9.602, 19.828], [2.791, 6.107, 19.922], [7.33, 0.928, 19.39], [7.185, 5.657, 17.501], [4.346, 7.857, 21.743], [9.928, 9.603, 23.556], [2.013, 0.881, 19.363], [3.668, 2.968, 15.206], [6.375, 7.168, 16.447], [2.777, 0.947, 17.527], [3.507, 8.5, 14.091], [4.259, 9.551, 17.82], [9.717, 6.041, 15.821], [1.317, 2.089, 16.522], [0.434, 7.624, 15.308], [2.167, 6.61, 14.925], [10.356, 0.392, 14.193], [5.617, 5.152, 11.14], [2.122, 0.166, 11.106], [8.016, 8.092, 17.631], [9.865, 4.191, 14.789], [6.649, 1.157, 15.787], [8.835, 3.928, 17.707], [4.376, 2.688, 17.9], [1.221, 3.982, 15.678], [4.641, 6.017, 16.326]]}, "structure_after_r2SCAN": {"cell_angstrom": [10.5, 10.5, 29.0], "elements": "Si Si O O O O Si Si O Si Si Si O O Si O O O O O Si Si Si O Si Si O O Si Si O Si O O O O O Si Si O O O O O O O O O O O Si O Si O O O Si O O O Si O O O O O O O O Si Si O O O O O O O O Hf Hf O Hf Hf O O Hf O O Hf Hf O O O Hf O O O O O O O Hf O O Hf Hf Hf Hf O O Hf Hf O O O Hf Hf O O O O O O Hf O O Hf Hf O O O O Hf O O Hf O O O Hf O Hf O Na Na O In In O In O Na O In O O Na O O", "tags": "0101000101110111110101010110000011101111000110111011010110100001100110101222221122222221122112121212111111122221122122211121221212122111112211111111111111111111", "positions_angstrom": [[0.085, 1.847, 6.514], [0.911, 7.944, 9.396], [5.733, 1.923, 9.176], [1.575, 2.707, 11.414], [9.48, 2.924, 5.883], [9.494, 8.159, 6.454], [8.336, 3.964, 6.509], [3.488, 1.868, 14.221], [6.788, 7.422, 6.224], [3.059, 3.251, 11.602], [6.943, 1.774, 10.216], [6.046, 10.716, 14.926], [6.843, 3.628, 5.935], [4.275, 7.136, 12.37], [4.72, 8.447, 11.441], [3.195, 4.759, 12.202], [6.308, 8.608, 11.819], [3.759, 2.234, 12.641], [8.656, 5.58, 6.405], [7.057, 6.794, 14.588], [0.212, 9.227, 6.805], [0.006, 3.004, 11.804], [4.4, 2.756, 8.781], [10.008, 1.585, 12.403], [8.275, 7.118, 6.886], [8.875, 6.684, 9.801], [0.696, 8.689, 10.855], [4.267, 8.167, 5.442], [3.259, 9.254, 6.193], [3.869, 7.798, 8.561], [1.657, 8.867, 6.081], [5.261, 3.991, 6.196], [8.737, 9.791, 11.744], [8.047, 5.348, 10.07], [10.476, 8.834, 13.35], [4.216, 2.88, 5.571], [3.745, 9.591, 11.87], [7.166, 9.936, 12.12], [6.904, 5.296, 14.062], [3.692, 3.236, 10.124], [1.594, 2.156, 5.965], [10.28, 0.24, 6.318], [2.362, 7.375, 8.989], [4.748, 7.985, 9.877], [1.942, 1.337, 14.477], [8.092, 7.309, 8.506], [8.338, 1.507, 9.449], [4.51, 0.633, 14.507], [7.088, 3.121, 11.097], [3.715, 9.208, 7.763], [7.115, 4.713, 11.198], [9.019, 7.374, 11.268], [5.203, 6.975, 6.122], [7.655, 5.169, 12.637], [8.313, 3.641, 8.09], [6.553, 0.593, 11.204], [9.869, 8.637, 11.855], [0.012, 2.103, 8.115], [10.43, 6.65, 9.286], [4.516, 6.73, 7.561], [3.172, 1.799, 6.242], [5.078, 5.465, 5.496], [3.427, 1.845, 7.853], [10.375, 4.268, 12.76], [9.894, 3.387, 10.331], [3.462, 0.288, 5.685], [4.916, 3.97, 7.808], [5.805, 9.349, 15.771], [7.038, 10.346, 13.675], [9.313, 2.744, 8.984], [4.596, 5.576, 12.312], [0.502, 9.185, 8.423], [10.389, 9.891, 15.825], [4.382, 4.728, 21.617], [1.905, 2.972, 23.375], [4.714, 6.477, 23.429], [9.964, 2.97, 23.429], [1.906, 6.475, 23.375], [9.846, 2.338, 15.461], [9.608, 9.809, 17.746], [3.271, 9.974, 21.902], [7.154, 9.976, 23.373], [5.859, 8.223, 23.003], [0.608, 4.72, 23.004], [4.382, 1.225, 21.618], [1.854, 8.225, 21.416], [0.607, 8.221, 23.003], [7.67, 4.182, 14.973], [0.64, 10.239, 18.922], [0.61, 1.22, 23.004], [8.522, 9.973, 21.902], [0.265, 5.74, 18.994], [5.528, 7.863, 18.262], [9.634, 1.222, 21.617], [7.189, 4.644, 19.122], [7.104, 8.221, 21.416], [5.285, 5.032, 19.055], [1.905, 9.972, 23.375], [2.886, 8.055, 17.71], [7.156, 6.476, 23.376], [0.881, 2.837, 18.473], [3.009, 9.938, 19.764], [9.301, 6.307, 17.754], [8.652, 1.098, 17.655], [6.608, 2.787, 18.054], [3.072, 5.196, 15.464], [1.727, 4.522, 19.26], [3.271, 6.477, 21.902], [5.857, 1.223, 23.004], [4.713, 9.973, 23.428], [7.152, 2.972, 23.374], [4.136, 6.429, 18.216], [1.729, 8.359, 19.189], [9.965, 6.471, 23.426], [1.854, 4.724, 21.419], [0.142, 8.001, 17.794], [8.521, 2.97, 21.903], [8.522, 6.472, 21.901], [4.711, 2.977, 23.43], [6.052, 10.296, 19.142], [3.09, 2.941, 19.817], [5.279, 5.07, 13.726], [9.632, 4.719, 21.618], [8.249, 3.007, 19.905], [3.272, 2.976, 21.902], [7.104, 1.223, 21.417], [2.862, 4.904, 17.504], [5.856, 4.725, 23.005], [8.028, 2.729, 16.522], [7.102, 4.725, 21.419], [8.161, 6.53, 19.68], [1.854, 1.226, 21.417], [9.633, 8.222, 21.614], [7.018, 8.533, 19.355], [8.528, 9.942, 19.705], [2.833, 6.474, 19.784], [7.376, 1.272, 19.267], [7.228, 5.956, 17.392], [4.383, 8.225, 21.615], [9.964, 9.971, 23.428], [2.05, 1.23, 19.244], [3.699, 3.189, 15.149], [6.432, 7.458, 16.335], [2.823, 1.266, 17.41], [3.618, 8.724, 14.092], [4.314, 9.899, 17.687], [9.749, 6.358, 15.715], [1.376, 2.418, 16.396], [0.522, 7.915, 15.275], [2.238, 6.897, 14.843], [10.366, 0.647, 14.155], [5.578, 5.239, 11.077], [2.047, 0.256, 11.19], [8.068, 8.398, 17.517], [9.89, 4.511, 14.696], [6.738, 1.447, 15.651], [8.895, 4.255, 17.579], [4.418, 3.009, 17.756], [1.284, 4.289, 15.498], [4.694, 6.332, 16.201]]}, "run_times": ["melt and quench of 2 cells with the learned potential PET-MAD, 64 runs (160 atoms): 1,886 to 6,805 s each on 4 vCPUs (AMD EPYC, Intel Xeon).", "r²SCAN relaxation, 128 runs (160 atoms): 115 to 591 s each on 16 vCPUs (AMD EPYC, Intel Xeon).", "HSE06 single point, 4 runs (160 atoms): 429 to 851 s each on 16 vCPUs (AMD EPYC, Intel Xeon)."]}